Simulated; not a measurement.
{"formula": "Cs2AsBr5", "space_group": "I4mm", "property": "refractive index and optical absorption", "method": {"name": "r²SCAN+rVV10 by independent particles, moved to HSE06's gap, without excitons, local fields, phonons or spin–orbit coupling", "program": "dft", "known_error": "In our tests on 54 crystals with direct gaps over 1.2 eV, it missed the refractive index measured below the gap by 3% on average, while Abbe numbers were about a quarter too high, and absorption near the edge was often only half the measured."}, "notes": ["The onsets share the error of HSE06's gap. In our tests on 150 semiconductors to which it gave 1 to 4 eV, HSE06 missed the measured gap by 0.3 eV on average, and was up to about 1 eV too narrow in ionic ones.", "Coordinates of k are in the reciprocal axes of the conventional cell.", "The remaining notes are on the crystal's structure and ground state.", "The gap of a halide in r²SCAN+rVV10 is typically 25 to 35% too narrow, by our tests."], "structure": {"cell": {"a": 7.91, "c": 9.747}, "sites": [["Cs", "4b", 0, 0.5, 0], ["As", "2a", 0, 0, 0.2353], ["Br", "2a", 0, 0, 0.9925], ["Br", "8c", 0.2376, 0.2376, 0.25]], "relaxed_in": "r²SCAN+rVV10", "starting_structure": "a calculated one from the Open Quantum Materials Database"}, "values": {"refractive_index_at_long_wavelengths": 1.96, "electronic_permittivity": 3.83, "refractive_index_at_589_nm": 2.05, "refractive_index_at_589_nm_by_polarisation": {"across c": 2.14, "along c": 1.87}, "birefringence_at_long_wavelengths": 0.207, "birefringence_at_589_nm": 0.271, "abbe_number": 13, "onset_of_direct_absorption_at_1_per_μm_eV": 3.59, "onset_above_band_gap_eV": 0.26, "onset_of_direct_absorption_at_10_per_μm_eV": 3.63, "direct_absorption_at_589_nm_per_μm": 0, "efficiency_of_an_ideal_solar_cell_0.5_μm_thick_by_direct_absorption_percent": 0.8}, "ground_state": {"method": "r²SCAN+rVV10", "program": "dft", "energy_above_hull_meV_per_atom": 39, "magnetic_order": "none"}, "notes_on_the_results": {"notes": ["Every transition is moved up by 0.60 eV, which makes the least direct gap 3.59 eV, as in HSE06. The band gap in HSE06 is 3.34 eV, and without phonons nothing is absorbed between the two.", "The transition across r²SCAN+rVV10's least direct gap, at the zone-boundary point k = (0.5, 0, 0.5), is allowed: its Kane energy 2|p|²/m is 1.41 eV, as a mean over polarisations (2.1 across c and 0.08 along c).", "The polarisations' onsets lie close together: their spread, from where one reaches 1 per μm to where all do, is 0.02 eV.", "Up to 11 eV, the mean ε₂, smoothed by 0.1 eV, has peaks of 2.7 at 3.8 eV, 7.0 at 4.6 eV, 4.0 at 5.4 eV and 3.9 at 8.4 eV."]}, "run_times": {"this_property": ["HSE06 single point with band energies (8 atoms, 3×3×3 k-mesh, bands at 4 k-points): 16 s on 16 vCPUs (AMD EPYC).", "r²SCAN+rVV10 single point with independent-particle optics (8 atoms, 75 k-points, 86 bands, k·p interpolation between the k-points): 42 s on 4 vCPUs (AMD EPYC).", "r²SCAN+rVV10 single point with independent-particle optics (8 atoms, 75 k-points, 1 k-point for the optics, 21 empty bands): 30 s on 4 vCPUs (AMD EPYC).", "Together these used 9.1 vCPU-minutes."]}}